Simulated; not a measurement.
{"formula": "RbKCrO3", "space_group": "P-1", "property": "magnetocrystalline anisotropy and orbital moments", "method": {"name": "r²SCAN with spin–orbit coupling, in the projected form, by second variation", "program": "dft", "known_error": "Our tests hardly cover such a crystal, and so don't give its error. r²SCAN has no unique form for spins that can tilt. On 60 random magnets with small cells, in the DFT code but with older PAW data and coarser k-meshes, the spin–orbit part in its multicollinear form, which we trust less, differed from the projected form's by a median of 21%, and had the other sign for 6. In the projected form, second variation came within 10% of self-consistent runs for 56 of the 58 of those that had both."}, "notes": ["These values belong to the calculated collinear order, which may well not be the real one, and another order would have others.", "The anisotropy is for 0 K, and includes the dipolar energy. We haven't tested the orbital moments against measurements.", "The remaining notes are on the crystal's structure and ground state.", "In our tests on oxides, the gap in r²SCAN with a U missed measured ones by 0.5 eV on average, and was about as often too wide as too narrow.", "r²SCAN+U can choose the wrong magnetic order, or give one to a crystal that really has none."], "caution": "Some of these results are doubtful; see the notes after them.", "structure": {"cell": {"a": 5.434, "b": 6.123, "c": 6.291, "alpha": 69.55, "beta": 85.44, "gamma": 81.8}, "sites": [["Rb", "2i", 0.2332, 0.2044, 0.4869], ["K", "2i", 0.2887, 0.5281, 0.81], ["Cr", "2i", 0.2524, 0.9362, 0.0818], ["O", "2i", 0.0181, 0.1878, 0.027], ["O", "2i", 0.2707, 0.7299, 0.3557], ["O", "2i", 0.481, 0.881, 0.8772]], "relaxed_in": "r²SCAN+U (U = 1 eV on Cr)", "starting_structure": "a calculated one from the Open Quantum Materials Database"}, "values": {"anisotropy_constant_MJ_per_m3": 0.024, "anisotropy_energy_meV_per_magnetic_atom": 0.015, "easy_axis": "[0.08 −0.83 1]", "hard_axis": "[1 0.54 0.29]", "direction_is_clear_of_the_known_error": false, "spin_magnetisation_T": 0.24, "orbital_moments_μB": {"spins along [0.08 −0.83 1]": {"Cr": -0.028}, "spins along [1 −0.77 −0.50]": {"Cr": -0.027}}}, "ground_state": {"method": "r²SCAN+U", "program": "dft", "energy_above_hull_meV_per_atom": 19, "magnetic_order": "ferromagnetic", "kind_of_order_is_decided_in_this_method": false}, "notes_on_the_results": {"notes": ["These values may be far off, even in sign, since it is an insulator whose Cr has 2 of one spin's d orbitals, and none of the other's, over 80% full.", "Spin–orbit coupling is added to the collinear state by second variation. In r²SCAN the spin moments within atomic spheres are Cr 1.54 μB. This calculation leaves out the U, so its moments and gap differ from the ground state's. Without spin–orbit coupling, and on a rough k-mesh, the gap is about 1.6 eV.", "The easiest direction comes out as [0.08 −0.83 1]. Spins along [1 −0.77 −0.50] cost 0.0147 meV per magnetic atom more, and along [1 0.54 0.29], the hardest, 0.1902. The barrier between the first two is K = 0.0244 MJ/m³. K is less than semilocal functionals usually miss by in an insulator, so which direction is easier isn't settled.", "In meV per magnetic atom, the energy along [1 −0.77 −0.50] less that along [0.08 −0.83 1] is made of +0.0193 from spin–orbit coupling in second variation and −0.0045 from the dipolar fields between the atoms (without a sample's shape). Half the change in each element's spin–orbit energy is Rb −0.0019, K +0.0000, Cr +0.0151, O +0.0061. That splits what two elements cause together equally between them, and would add up to the first part if second order were exact.", "Orbital moments are means over a site's atoms, projected on orthogonalised (Löwdin) atomic orbitals, in second variation, and positive where parallel to the atom's spin.", "The anisotropy field 2|K|/M would be 0.255 T and the hardness 0.73, but no field, magnetic hardness or energy product is given as a value, since K's sign isn't settled.", "The dipolar part is summed over the spin density of the run without spin–orbit coupling. It leaves out each atom's field on itself, taking an atom to be all the points that lie nearest to it. With touching spheres as the atoms, it would be −0.0061 meV per magnetic atom, in place of −0.0045.", "In its projected form, r²SCAN sees the spin density only along the direction that is being tested, so a tilt of the spins away from that direction has no exchange field.", "The finest k-mesh has 480 points, with a smearing of 0.05 eV. The directions are compared by their free energies at that smearing. The PAW data and the cutoff, of 594 eV, are the defaults of the DFT code.", "The remaining notes are on the crystal's structure and ground state.", "The magnetic order is undecided, since the lowest states are too close to rank with confidence.", "The gap depends on the order: in r²SCAN+U and on the same k-points, another state, with opposed spins and no net moment, has a gap that is 0.05 eV wider."]}, "run_times": {"this_property": ["r²SCAN single point (12 atoms, 60 k-points, spin-polarised): 28 s on 4 vCPUs (Intel Xeon).", "NumPy and SciPy, dipolar sum over the spin density: 10 s on 4 vCPUs (Intel Xeon).", "r²SCAN single point with force-theorem magnetic anisotropy, continued from the converged state (12 atoms, 60 k-points, 480-point k-mesh for the non-self-consistent bands, spin-polarised): 4.6 min on 4 vCPUs (Intel Xeon).", "Together these used 21 vCPU-minutes."]}}